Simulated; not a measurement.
{"formula": "V2CS2", "space_group": "R-3m", "property": "plasma frequency and Fermi velocity", "method": {"name": "r²SCAN+rVV10", "program": "The DFT code and BoltzTraP2 26.3.1", "known_error": "In our tests on 28 metals, its plasma frequencies missed the measured ones by 13% in the median and were mostly too high, most of all in the magnets Fe and FeSn, at 1.7 and 2.6 times the measured."}, "notes": ["BoltzTraP2 interpolated the bands from 910 irreducible k-points. The sums over the Fermi surface are at 300 K, without spin–orbit coupling. The plasma frequency is Drude's, unscreened. All electrons are taken to have one mean free path λ, which isn't calculated. Correlations that make electrons heavier are left out."], "structure": {"cell": {"a": 3.053, "c": 25.429}, "sites": [["V", "6c", 0, 0, 0.376], ["C", "3a", 0, 0, 0], ["S", "6c", 0, 0, 0.2293]], "relaxed_in": "r²SCAN+rVV10", "starting_structure": "a calculated one from the Alexandria database"}, "values": {"plasma_frequency_eV": 3.22, "rms_fermi_velocity_1e5_m_per_s": 4.2, "resistivity_times_mean_free_path_1e-16_ohm_m2": 20.4, "lowest_plasma_frequency_eV": 1.32, "highest_plasma_frequency_eV": 3.83, "resistivity_times_mean_free_path_along_best_axis_1e-16_ohm_m2": 14.4, "resistivity_times_mean_free_path_along_worst_axis_1e-16_ohm_m2": 116}, "ground_state": {"method": "r²SCAN+rVV10", "program": "dft", "energy_above_hull_meV_per_atom": 187, "magnetic_order": "none"}, "notes_on_the_results": {"notes": ["The plasma frequency is 3.83 eV in the ab plane and 1.32 along c, with a root mean square of 3.22. On their own k-mesh, these sums have 0.31 states per eV and atom at the Fermi level.", "The resistivity times λ is 14.4 × 10⁻¹⁶ Ω m² in the ab plane and 116 along c, with a harmonic mean of 20.4."]}, "run_times": {"this_property": ["r²SCAN+rVV10 single point with band energies, 4 runs (5 atoms, 784 k-points): from 10 s (bands at 130 k-points) to 19 s (bands at 320 k-points) on 4 vCPUs (Intel Xeon), summing to 55 s.", "r²SCAN+rVV10 single point with band energies (5 atoms, 784 k-points, bands at 910 k-points): 6 s on 16 vCPUs (AMD EPYC).", "BoltzTraP2, band interpolation and Boltzmann transport, 3 runs (5 atoms, 2 bands): from 2 s (130 irreducible k-points) to 5 s (910 irreducible k-points) on 4 vCPUs (AMD EPYC), summing to 9 s.", "Together these used 5.9 vCPU-minutes."]}}